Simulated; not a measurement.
{"formula": "Sc2Hf3TaN6", "space_group": "C2/m", "property": "Bader charges", "method": {"name": "r²SCAN, with Bader's analysis of the density", "program": "our DFT code", "known_error": "In our tests on over 100 crystals, our DFT code's and VASP's mean charges of an element differed by 0.01 e in the median, and by about 0.3 e at most, in perchlorates, where our DFT code's match a calculation with all the electrons."}, "notes": ["A Bader charge is not an oxidation state: in a salt it's usually smaller, and in an alloy it also counts how the atoms share the space.", "Our own script averages the atoms' charges, and gives any maximum of the density on a bond between two like atoms of a non-metal or metalloid to those atoms.", "Electrons between the atoms, as in an electride, count as an atom's unless the density has a maximum there.", "The values leave out spin–orbit coupling."], "values": {"mean_charges_e": {"Sc": 1.76, "Hf": 2.11, "Ta": 1.9, "N": -1.96}, "mean_basin_volumes_Å3": {"Sc": 8.6, "Hf": 10.8, "Ta": 12.1, "N": 12.3}}, "structure": {"cell": {"a": 5.496, "b": 9.533, "c": 5.481, "beta": 109.61}, "sites": [["Sc", "4g", 0, 0.1662, 0], ["Hf", "2c", 0, 0, 0.5], ["Hf", "4h", 0, 0.3317, 0.5], ["Ta", "2b", 0, 0.5, 0], ["N", "4i", 0.2508, 0, 0.2552], ["N", "8j", 0.2498, 0.3332, 0.2488]], "relaxed_in": "r²SCAN", "starting_structure": "a calculated one from the Alexandria database"}, "ground_state": {"method": "r²SCAN", "program": "our DFT code", "energy_above_hull_meV_per_atom": 59, "magnetic_order": "none"}, "run_times": {"this_property": ["Our DFT code, r²SCAN single point with Bader charges (12 atoms, 9×9×9 k-mesh): 18 s on 16 vCPUs (AMD EPYC)."]}}